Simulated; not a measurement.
{"formula": "Ag5Pb2O6", "space_group": "P-31m", "property": "Bader charges", "method": {"name": "r²SCAN, with Bader's analysis of the density", "program": "our DFT code", "known_error": "In our tests on over 100 crystals, our DFT code's and VASP's mean charges of an element differed by 0.01 e in the median, and by about 0.3 e at most, in perchlorates, where our DFT code's match a calculation with all the electrons."}, "notes": ["A Bader charge is not an oxidation state: in a salt it's usually smaller, and in an alloy it also counts how the atoms share the space.", "Our own script averages the atoms' charges, and gives any maximum of the density on a bond between two like atoms of a non-metal or metalloid to those atoms.", "Electrons between the atoms, as in an electride, count as an atom's unless the density has a maximum there.", "The values leave out spin–orbit coupling."], "values": {"mean_charges_e": {"Ag": 0.51, "Pb": 1.96, "O": -1.08}, "mean_basin_volumes_Å3": {"Ag": 18.7, "Pb": 15.0, "O": 12.5}}, "structure": {"cell": {"a": 5.947, "c": 6.468}, "sites": [["Ag", "2e", 0, 0, 0.2251], ["Ag", "3f", 0.5, 0, 0], ["Pb", "2d", "1/3", "2/3", 0.5], ["O", "6k", 0.3783, 0, 0.3085]], "relaxed_in": "r²SCAN", "starting_structure": "a calculated one from the Materials Project"}, "ground_state": {"method": "r²SCAN", "program": "our DFT code", "energy_above_hull_meV_per_atom": 0, "magnetic_order": "none"}, "notes_on_the_results": {"notes": ["The remaining notes are on the crystal's structure and ground state.", "The crystal's relaxation began in space group P31m with 13 atoms in the primitive cell, and ended within 0.03 Å of the higher symmetry of space group P-31m."]}, "run_times": {"this_property": ["Our DFT code, r²SCAN single point with Bader charges (13 atoms, 648 k-points): 19 s on 16 vCPUs (AMD EPYC)."]}}